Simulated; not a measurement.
{"formula": "CdV3O7", "space_group": "Pnma", "property": "orbital make-up of the electronic states", "method": {"name": "r²SCAN+U (U = 1 eV on V), with Löwdin's projections of the states", "program": "our DFT code", "known_error": "In our tests on eleven compounds of Cr to Ni, VASP's U, which acts on other orbitals than our DFT code's, gave the d states 1 to 9 points more of the valence edge, in one made the lowest empty state another band's, and moved the d states' centre up by up to 0.4 eV and the anion's p down by up to 0.6 in the five where those were compared, while another choice of orbitals often changes a share by 10 to 60% of itself."}, "notes": ["Our DFT code projects the states on free atoms' orbitals, made orthogonal by Löwdin's method, and our own script averages over energy, so counts and shares are approximate.", "A shell's centre is the mean energy of the middle 80% of its filled states, over all its element's atoms, and its marks are the means around their 10% and 90% points. Its count includes its share of the bonds, so a formally empty shell has one too.", "What a shell has below the lowest energy that is counted, as in the 2s bands of N, O and F, is left out, so its count can be short.", "In our tests against measurement (in arXiv:1505.05245 and arXiv:2007.11150), r²SCAN put the d states of Zn and Cd 1.6 to 3.2 eV too high.", "Energies are from the valence-band top, and states are counted down to −12 eV, or −17 for Cd 4d. A shell may have gaps between its marks, so its centre is a mean and needn't be a level. Weight in a distant band can pull a mark far out, and the centre too.", "The U lowers the filled states of the shell that it acts on and raises the empty ones, so these figures depend on its size.", "The shares of the highest filled and the lowest empty state are means over any states that are degenerate with them. Those within 0.3 eV can differ, since a flatter band nearby can outweigh that state.", "The rest of the states lies in shells that aren't named, such as most elements' outer s, or in no orbital, as between the atoms. Most metals' empty p shells aren't projected on, so their neighbours' counts and shares take in part of that weight.", "The remaining notes are on the crystal's structure and ground state.", "r²SCAN+U can choose the wrong magnetic order, or give one to a crystal that really has none.", "A U can give moments to a compound with one d electron that really has none, as it does the metal SrVO₃, and VO₂, whose ions really pair."], "caution": "The crystal's structure or ground state is in some doubt; see the notes after the results.", "structure": {"cell": {"a": 10.372, "b": 10.285, "c": 5.277}, "sites": [["Cd", "4c", 0.0812, 0.25, 0.1912], ["V", "4c", 0.2891, 0.25, 0.7053], ["V", "8d", 0.1843, 0.5226, 0.7139], ["O", "4c", 0.4448, 0.25, 0.6889], ["O", "8d", 0.0365, 0.5737, 0.7317], ["O", "8d", 0.2203, 0.119, 0.4725], ["O", "8d", 0.2246, 0.1193, 0.9488]], "relaxed_in": "r²SCAN+U (U = 1 eV on V)", "starting_structure": "a calculated one from the Materials Project"}, "values": {"filled_shells": {"Cd 4d": {"electrons_per_atom": 9.9, "centre_eV": -7.75, "lower_mark_eV": -8.0, "upper_mark_eV": -5.9}, "V 3d": {"electrons_per_atom": 3.0, "centre_eV": -3.4, "lower_mark_eV": -5.8, "upper_mark_eV": -0.1}, "O 2p": {"electrons_per_atom": 4.9, "centre_eV": -3.95, "lower_mark_eV": -5.9, "upper_mark_eV": -2.4}}, "shares_within_0.3_eV_of_the_valence_band_top_percent": {"V 3d": 79, "O 2p": 18, "the rest": 3}, "shares_within_0.3_eV_of_the_conduction_band_bottom_percent": {"V 3d": 70, "O 2p": 16, "the rest": 14}, "shares_of_the_highest_filled_state_percent": {"V 3d": 78, "O 2p": 18, "the rest": 5}, "shares_of_the_lowest_empty_state_percent": {"V 3d": 67, "O 2p": 12, "the rest": 20}, "other_spins_edge_below_the_valence_band_top_eV": 1.92, "other_spins_edge_above_the_conduction_band_bottom_eV": 0.63, "top_and_bottom_have_opposite_spins": false}, "ground_state": {"method": "r²SCAN+U", "program": "our DFT code", "energy_above_hull_meV_per_atom": 8, "magnetic_order": "ferromagnetic"}, "notes_on_the_results": {"notes": ["The remaining notes are on the crystal's structure and ground state.", "The electrons with a U may settle in several states, and this is the lowest that a search found in this cell."]}, "run_times": {"this_property": ["Our DFT code, r²SCAN+U single point with density of states (44 atoms, 45 k-points, 396-point k-mesh for the density of states, spin-polarised): 4.1 min on 16 vCPUs (AMD EPYC)."]}}